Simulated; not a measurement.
{"formula": "SrLa2BeO5", "space_group": "Pna2_1", "property": "orbital make-up of the electronic states", "method": {"name": "r²SCAN, with Löwdin's projections of the states", "program": "our DFT code", "known_error": "In our tests on 61 crystals, our DFT code and VASP agreed within 0.05 eV on a centre and 1 point on a share nine times in ten, but another choice of orbitals often changes a share by 10 to 60% of itself, and typically moves a centre by 0.1 eV, or by 0.3 for an early metal's d and 0.7 for a metal's p."}, "notes": ["Our DFT code projects the states on free atoms' orbitals, made orthogonal by Löwdin's method, and our own script averages over energy, so counts and shares are approximate.", "A shell's centre is the mean energy of the middle 80% of its filled states, over all its element's atoms, and its marks are the means around their 10% and 90% points. Its count includes its share of the bonds, so a formally empty shell has one too.", "What a shell has below the lowest energy that is counted, as in the 2s bands of N, O and F, is left out, so its count can be short.", "Energies are from the valence-band top, and states are counted down to −12 eV. A shell may have gaps between its marks, so its centre is a mean and needn't be a level. Weight in a distant band can pull a mark far out, and the centre too.", "The shares of the highest filled and the lowest empty state are means over any states that are degenerate with them. Those within 0.3 eV can differ, since a flatter band nearby can outweigh that state.", "The rest of the states lies in shells that aren't named, such as most elements' outer s, or in no orbital, as between the atoms. Most metals' empty p shells aren't projected on, so their neighbours' counts and shares take in part of that weight.", "The empty d shell of Sr is projected on for the shares, and not for the counts.", "The d shells of Sr and La are wide enough to take in part of the neighbours' states, so their weight in the filled states can be too high.", "The f shell of La is empty in the free atom, so its count is mixed in from other states, and its weight in the filled states depends much on the projection.", "r²SCAN puts the empty f levels of La too low, so their share of the lowest empty states can be too high.", "The remaining notes are on the crystal's structure and ground state.", "The gap in r²SCAN is typically 20 to 30% too narrow, by our tests."], "structure": {"cell": {"a": 9.71, "b": 6.675, "c": 7.379}, "sites": [["Sr", "4a", 0.1747, 0.082, 0], ["La", "4a", 0.0241, 0.5958, 0.2343], ["La", "4a", 0.1711, 0.0736, 0.4513], ["Be", "4a", 0.1016, 0.8082, 0.7315], ["O", "4a", 0.0123, 0.0177, 0.7303], ["O", "4a", 0.0684, 0.6963, 0.5417], ["O", "4a", 0.0683, 0.6898, 0.9195], ["O", "4a", 0.2247, 0.3381, 0.7381], ["O", "4a", 0.2285, 0.3628, 0.2318]], "relaxed_in": "r²SCAN", "starting_structure": "a calculated one from the Materials Project"}, "values": {"filled_shells": {"La 5d": {"electrons_per_atom": 1.2, "centre_eV": -2.13, "lower_mark_eV": -3.5, "upper_mark_eV": -0.9}, "La 4f": {"electrons_per_atom": 0.2, "centre_eV": -1.28, "lower_mark_eV": -2.9, "upper_mark_eV": -0.4}, "O 2p": {"electrons_per_atom": 4.9, "centre_eV": -1.59, "lower_mark_eV": -3.3, "upper_mark_eV": -0.5}}, "shares_within_0.3_eV_of_the_valence_band_top_percent": {"O 2p": 92, "La 4f": 2, "La 5d": 1, "Sr 4d": 1, "the rest": 4}, "shares_within_0.3_eV_of_the_conduction_band_bottom_percent": {"La 4f": 57, "La 5d": 31, "Sr 4d": 5, "O 2p": 4, "the rest": 3}, "shares_of_the_highest_filled_state_percent": {"O 2p": 95, "La 4f": 1, "La 5d": 1, "the rest": 3}, "shares_of_the_lowest_empty_state_percent": {"La 5d": 41, "La 4f": 28, "Sr 4d": 20, "O 2p": 4, "the rest": 6}}, "ground_state": {"method": "r²SCAN", "program": "our DFT code", "energy_above_hull_meV_per_atom": 0, "magnetic_order": "none"}, "run_times": {"this_property": ["Our DFT code, r²SCAN single point with density of states, 2 runs (36 atoms, 48 k-points, 432-point k-mesh for the density of states): 4.8 to 5.0 min each on 16 vCPUs (Intel Xeon).", "Of these, the runs added for the analysis of the shells (methods run: r²SCAN) used 77 vCPU-minutes.", "Of these, the runs added for the analysis of the band edges (methods run: r²SCAN) used 80 vCPU-minutes.", "A calculation may also rest on runs that weren't added for it."]}}